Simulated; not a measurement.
{"step": "Ta(CH3)3Cl2* + H* → Ta(CH3)2Cl2* + CH4*", "face": "TaSi₂(10-12)", "about": "Part of a network of reactions for the thermal atomic layer deposition of TaSi2 on itself. The slab was cut from the crystal at rev-vdW-DF2's lattice (a = 4.800, c = 6.586 Å), and is 7.6 Å thick, with its lowest 52% of atoms held and Si outermost. In rev-vdW-DF2 it had the lowest surface energy of 24 endings of 6 low-index faces that aren't polar, each in its smallest cell, at chemical potentials midway between those of the film's equilibria with its two neighbouring solids. In rev-vdW-DF2's tests of this slab with Cl, CO and an adatom, a finer k-mesh than the energies' moved an energy of adsorption by up to 0.009 eV (0.6%), a wider cell (where the site was the same) by 0.01 eV (0.7%), and more held layers by 0.06 eV (3.8%), where the percentages are of those energies' mean size.", "method": "Plane-wave PAW DFT in our DFT code. rev-vdW-DF2 made the structures and vibrations, from starts that learned potentials proposed, and r²SCAN+rVV10, optB88-vdW and RPBE are single points on those structures. optB88-vdW is close kin to rev-vdW-DF2, so their agreement shows little, and RPBE has no dispersion, so it binds large fragments too weakly. A star marks what is adsorbed. Each fragment is alone in its cell on a clean face, where a film that grows is crowded and rough. Energies are electronic, with no zero-point energy unless they say so. The slab is Ta27Si60, with its lowest 45 atoms held, in a cell of 1.53 nm² by 25 Å, with a dipole correction. Its k-mesh is 2×2 shifted for structures and 3×3 shifted for energies, which are extrapolated from a Gaussian smearing of 0.2 eV. Each energy had a search for lower electronic states. rev-vdW-DF2's also tested for a magnet, and the other methods have spin only where it found one. Wavenumbers are with the slab held still, so by the reduced mass the stretch of a bond to one of its atoms is too low, by up to about half where that atom is much the lighter. Reactants and products are each at their lowest found, and apart, from runs that aren't among those timed here. For a metal complex that any cycle doses, a whole silane, H2, O2, O3 and N2O, that is only among the forms in which it lands from the gas. Atoms count as bonded within 1.22 times the sum of their covalent radii plus 0.1 Å, and hollows of different stacking aren't told apart.", "search": "The learned potential PET-MAD began 18 scans and 40 guesses with the bonds half made, and refined the lowest, which it also tried at 24 other places. Another learned potential climbed from 32 copies of the lowest tops. DFT tried 3 of the lowest paths, and a lower one may exist. Moves between sites and conformers are taken to be faster than the step. One calculator jumped between all these structures, which is the likely cause of any warning on its trajectory's energy.", "known_errors": ["Against 15 barriers of small molecules on Ru, Rh, Ir and NiAl, derived from measurements (three are those of functionals that match molecular beams, one of them RPBE), the mean absolute error was 0.41 eV (46% of the mean size) in rev-vdW-DF2, 0.50 (55%) in r²SCAN+rVV10, 0.35 (39%) in optB88-vdW and 0.16 (18%) in RPBE. On average rev-vdW-DF2 put the 7 from the gas 0.56 eV (77%) too low, the 5 splittings on the surface 0.29 eV (31%) too low and the 3 recombinations 0.28 eV (22%) too high. In rev-vdW-DF2, 29 differences between them of over 0.2 eV (0.87 on average) were 58% off, and 86% had the right sign. So rev-vdW-DF2 missed our pass mark (0.2 eV and 25%, with differences under 50% off and 85% right in sign). RPBE met it. Trends between faces are barely tested. No measured case had a halogen, a precursor or a large ligand, or was on Mo or a silicide.", "In all 26 whole reactions that were checked against tabulated enthalpies (of metal halides, carbonyls and RuO₄), all four methods put the way from the gaseous precursor to the film too far uphill, by a mean 1.6 to 1.9 eV a molecule (47% to 57% of the mean size). Their spread doesn't show this error, and how it's shared among the steps is unknown.", "A random 162 steps were searched again on PET-MAD alone, about three times as hard and from another seed. In rev-vdW-DF2 its top was over 0.1 eV lower (about 14% of a typical barrier) in 24, and that much higher in 11. Only 10 of the lower ones were converged saddles that lead to the products, and those were at most 0.5 eV lower.", "As a test of the program alone, VASP made r²SCAN+rVV10 single points on the same structures for 1099 steps of smaller fragments without spin. Its barriers differed from our DFT code's by a mean 0.004 eV (0.6% of their mean size), and by at most 0.03."], "outcome": "The top is a saddle that was converged on DFT's forces, with a negative curvature along its mode. DFT relaxations from its two sides gave the structures before and after it. Those could stop at 0.05 eV/Å, so either may be a shelf and no true minimum.", "top_above_the_reactants_eV": {"rev-vdW-DF2": 0.83, "r²SCAN+rVV10": 0.98, "optB88-vdW": 0.77, "RPBE": 0.67, "range": "0.31 eV, 38% of their mean size (0.21 eV without RPBE)"}, "reaction_energy_eV": {"rev-vdW-DF2": -0.67, "r²SCAN+rVV10": -0.75, "optB88-vdW": -0.75, "RPBE": -1.39, "range": "0.72 eV, 81% of their mean size (0.08 eV without RPBE)", "signs": "agree"}, "rates": {"about": "By transition-state theory, at kT/h over the highest in free energy of the top and the two sides, with no tunnelling, diffusion or count of equivalent paths. Where two fragments meet, a constant is per site, and is to be multiplied by both coverages. The adsorbate's atoms vibrate harmonically on a rigid slab, with imaginary modes and those under 50 cm⁻¹ raised to that, which understates the entropy of what is loosely bound.", "°C": [200, 300, 400], "forward": {"rev-vdW-DF2_zero_point_change_to_the_top_eV": -0.03, "rev-vdW-DF2_prefactor_over_the_top_at_300_°C_per_s": "2.7e+13", "log10_rate_constant_per_s": {"rev-vdW-DF2": [4.8, 6.4, 7.5], "r²SCAN+rVV10": [3.2, 5.0, 6.3], "optB88-vdW": [5.4, 6.9, 7.9], "RPBE": [6.5, 7.8, 8.7], "range": [3.3, 2.8, 2.4], "range_without_RPBE": [2.2, 1.9, 1.6]}}, "backward": {"rev-vdW-DF2_zero_point_change_to_the_top_eV": -0.06, "rev-vdW-DF2_prefactor_over_the_top_at_300_°C_per_s": "1.8e+09", "log10_rate_constant_per_s": {"rev-vdW-DF2": [-6.0, -3.4, -1.6], "r²SCAN+rVV10": [-8.4, -5.4, -3.3], "optB88-vdW": [-6.1, -3.5, -1.7], "RPBE": [-11.9, -8.3, -5.8], "range": [5.9, 4.9, 4.2], "range_without_RPBE": [2.4, 2.0, 1.7]}}}, "in_rev-vdW-DF2": {"apart": {"Ta(CH3)3Cl2*": "Ta to 3 Si and 3 Ta; C to 1 Si; C to 1 Ta; H to 1 Ta; Cl to 1 Ta (×2)", "H*": "H to 1 Si and 1 Ta", "Ta(CH3)2Cl2*": "Ta to 4 Si and 2 Ta; C to 1 Ta; Cl to 1 Ta; Cl to 1 Si", "CH4*": "no bond to the slab"}, "along_the_path": {"before": {"eV_against_the_top_on_the_structures_mesh": -0.22, "parting_Ta1–C6_Å": 2.29, "forming_C6–H16_Å": 2.27, "bonded": "Ta to 2 Si and 2 Ta; C to 1 Si; Cl to 1 Ta (×2); H to 1 Si and 1 Ta"}, "top": {"eV_against_the_top_on_the_structures_mesh": 0.0, "parting_Ta1–C6_Å": 2.49, "forming_C6–H16_Å": 1.61, "bonded": "Ta to 2 Si and 3 Ta; C to 1 Si; Cl to 1 Ta (×2); H to 1 Ta"}, "after": {"eV_against_the_top_on_the_structures_mesh": -1.33, "parting_Ta1–C6_Å": 4.24, "forming_C6–H16_Å": 1.1, "bonded": "Ta to 3 Si and 3 Ta; C to 1 Si; Cl to 1 Ta (×2)"}}, "at_the_top": {"bonds_to_the_slab_Å": {"Ta1–Si(s)": [2.55, 2.57], "Ta1–Ta(s)": [3.33, 3.54, 3.54], "C10–Si(s)": [1.97], "Cl14–Ta(s)": [2.58], "Cl15–Ta(s)": [2.57], "H16–Ta(s)": [2.14]}, "own_bonds_Å": {"Ta1–C2": 2.21, "Ta1–C6": 2.49, "Ta1–C10": 2.57, "Ta1–H13": 2.2, "Ta1–Cl14": 2.48, "Ta1–Cl15": 2.58, "Ta1–H16": 1.93}, "bader_charge_e": -0.96, "bader_charges_e": {"Ta1": 1.69, "C2": -0.39, "C6": -0.26, "C10": -0.69, "Cl14": -0.6, "Cl15": -0.61}, "work_function_eV": {"clean": 4.94, "with_it": 4.75}, "d_band_centre_of_the_bonded_atoms_when_clean_eV": 0.61, "largest_move_of_a_slab_atom_Å": 0.37, "wavenumbers_cm-1": "854i 67 93 104 106 134 158 175 180 201 209 221 236 250 264 291 294 307 360 427 447 462 503 630 685 710 728 830 876 1145 1182 1247 1339 1376 1383 1390 1401 1401 1442 2790 2904 2945 2961 2976 3015 3039 3042 3065", "structure_Å": "Ta1 0.00 0.00 1.41; C2 -0.21 -0.50 3.56; H3 -1.15 -0.22 4.05; H4 0.63 -0.14 4.17; H5 -0.17 -1.61 3.55; C6 0.85 2.09 2.47; H7 0.45 3.07 2.15; H8 1.94 2.12 2.47; H9 0.47 1.85 3.47; C10 -1.95 1.67 1.60; H11 -1.80 2.74 1.79; H12 -3.01 1.40 1.58; H13 -1.54 1.14 2.49; Cl14 2.38 -0.48 1.91; Cl15 -2.24 -1.28 1.46; H16 0.73 1.71 0.91; Ta(s) 1.13 2.17 -1.15; Ta(s) -2.07 -1.38 -1.10; Ta(s) 2.53 -0.65 -0.67; Si(s) -1.33 1.43 -0.26; Si(s) 0.29 -2.10 -0.01"}}, "doubts": ["Some of these results are doubtful; see the notes after them."], "notes_on_the_results": {"doubts": ["Ta(CH3)2Cl2* moves an atom of the slab by 0.94 Å, so it doesn't simply lie on the face as that was cut."]}, "run_times": ["a search for a fragment's poses with the learned potential PET-MAD (102 atoms): 1,146 s on 16 vCPUs (AMD EPYC).", "a search for a step's saddles with the learned potential PET-MAD (103 atoms): 1,378 s on 16 vCPUs (AMD EPYC).", "rev-vdW-DF2 search for a saddle and its ends in our DFT code, with the learned potential PET-MAD choosing the steps (103 atoms): 1,549 s on 16 vCPUs (AMD EPYC).", "rev-vdW-DF2 relaxation of a slab in our DFT code (87 atoms): 36 s on 16 vCPUs (AMD EPYC).", "rev-vdW-DF2 single point on a slab in our DFT code, with a search for lower electronic states, 3 runs (87 to 103 atoms): 24 to 352 s each on 16 vCPUs (AMD EPYC).", "r²SCAN+rVV10 single point on a slab in our DFT code, with a search for lower electronic states, 2 runs (87 to 103 atoms): 135 to 267 s each on 16 vCPUs (AMD EPYC).", "optB88-vdW single point on a slab in our DFT code, with a search for lower electronic states, 2 runs (87 to 103 atoms): 43 to 75 s each on 16 vCPUs (AMD EPYC).", "RPBE single point on a slab in our DFT code, with a search for lower electronic states, 2 runs (87 to 103 atoms): 48 to 279 s each on 16 vCPUs (AMD EPYC, Intel Xeon).", "searches for saddles and their ends with a learned potential, and not DFT (103 atoms): 10 s on one shared H100.", "rev-vdW-DF2 force constants of an adsorbate by finite differences in our DFT code, 3 runs (103 atoms): 1,136 to 2,949 s each on 16 vCPUs (Intel Xeon)."]}